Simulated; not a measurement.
{"formula": "Mg3HgS4", "space_group": "Pmn2_1", "property": "quasiparticle band gap", "method": {"name": "G₀W₀ from r²SCAN, without phonons or spin–orbit coupling, but for the values that name the coupling", "program": "dft", "known_error": "In our tests on 16 semiconductors with heavy atoms, none an oxide, G₀W₀ from r²SCAN missed the measured band gap by 0.2 eV on average without spin–orbit coupling, and by 0.13 with it."}, "notes": ["For the gap with spin–orbit coupling, each band edge is moved as the coupling moves it in r²SCAN.", "Excitons absorb light below this gap: by some tens of meV in a covalent semiconductor, by up to several tenths of an eV in an oxide, and by 1 to 4 eV where molecular ions or separate groups, such as NO₂⁻ or VO₄³⁻, hold them.", "The DFT code gives the quasiparticle levels, and our own scripts extrapolate them in plane waves and k-points and interpolate them onto a denser mesh of k-points."], "values": {"band_gap_eV": 3.88, "gap_type": "direct", "valence_top_at": "Γ", "conduction_bottom_at": "Γ", "least_direct_gap_eV": 3.88, "numerical_error_eV": 0.06, "quasiparticle_weight_at_valence_top": 0.77, "quasiparticle_weight_at_conduction_bottom": 0.81, "gap_between_the_same_states_in_r²SCAN_eV": 2.67, "gap_between_the_same_states_with_bare_exchange_eV": 9.1, "band_gap_with_spin_orbit_eV": 3.87, "least_direct_gap_with_spin_orbit_eV": 3.87}, "structure": {"cell": {"a": 8.114, "b": 7.025, "c": 6.585}, "sites": [["Mg", "2a", 0, 0.1684, 0], ["Mg", "4b", 0.2501, 0.6662, 0.0005], ["Hg", "2a", 0, 0.8333, 0.4975], ["S", "2a", 0, 0.1791, 0.6277], ["S", "2a", 0, 0.8351, 0.1064], ["S", "4b", 0.2413, 0.3389, 0.1282]], "relaxed_in": "r²SCAN", "starting_structure": "a calculated one from the Alexandria database"}, "ground_state": {"method": "r²SCAN", "program": "dft", "energy_above_hull_meV_per_atom": 29, "band_gap_eV": 2.67, "band_gap_with_spin_orbit_eV": 2.66, "magnetic_order": "none"}, "notes_on_the_results": {"notes": ["On 16 k-points, with the screening and the empty bands cut off at 100 eV, G₀W₀'s gap is an unconverged 3.74 eV. Extrapolating the mesh, from 8 and 16 points, changes that by +0.01 eV. Extrapolating the basis, by runs with harder PAW files and cutoffs of up to 260 eV on a coarser mesh, and by a remainder that is fitted to higher cutoffs in small cells, changes it by +0.13 eV. The numerical error is about ±0.06 eV, mostly from the basis.", "Spin–orbit coupling changes r²SCAN's gap by under 0.02 eV."]}, "run_times": {"this_property": ["G₀W₀@r²SCAN quasiparticle energies with their ground state, 4 runs (16 atoms): from 16 s (2 k-points, 926 bands, 100 eV screening cutoff) to 74 s (8 k-points, 926 bands, 100 eV screening cutoff) on 4 vCPUs (AMD EPYC), summing to 3.0 min.", "G₀W₀@r²SCAN quasiparticle energies with their ground state, 2 runs (16 atoms): 57 s (16 k-points, 926 bands, 100 eV screening cutoff) and 76 s (2 k-points, 3,647 bands, 260 eV screening cutoff) on 16 vCPUs (AMD EPYC).", "r²SCAN single point with band energies (16 atoms, 36 k-points, bands at 2 k-points): 11 s on 4 vCPUs (AMD EPYC).", "r²SCAN+SOC single point with band energies (16 atoms, 36 k-points, with a search for the band edges over many further k-points): 18 s on 16 vCPUs (AMD EPYC).", "Together these used 53 vCPU-minutes."]}}